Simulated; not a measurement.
{"formula": "K2UW3O12", "space_group": "R-3m", "property": "magnetic ground state among collinear orders", "method": {"name": "r²SCAN+U (U = 1 eV on uranium and 3 eV on W)", "program": "dft", "known_error": "On oxides and halides of Ce and uranium we have tested it on only two measured magnets, which are too few to give its error."}, "notes": ["The moments are spins alone, and a site's is that within a sphere whose radius is about 0.4 of its atom's shortest bond.", "A label such as O2 counts that element's sites, in the structure's order.", "The values with spin–orbit coupling rest on a further run, with no atom moved and the spins started along c. All the others leave it out. A small change in an actinide's spin doesn't show that the coupling matters little.", "The polarisation is averaged over about 0.1 eV.", "The moments on uranium are the spins alone, without the orbital moment, which opposes the spin and is usually as large or larger. The real moments on uranium, and their order, may be quite different, or they may vanish."], "caution": "Some of these results are doubtful; see the notes after them.", "structure": {"cell": {"a": 7.353, "c": 18.739}, "sites": [["K", "6c", 0, 0, 0.3388], ["U", "3a", 0, 0, 0], ["W", "9d", 0.5, 0, 0.5], ["O", "18h", 0.1212, 0.8788, 0.1797], ["O", "18h", 0.1401, 0.8599, 0.9344]], "relaxed_in": "r²SCAN+U (U = 1 eV on uranium and 3 eV on W)", "starting_structure": "a calculated one from the Alexandria database"}, "values": {"magnetic_order": "ferromagnetic", "kind_of_order_is_decided_in_this_method": true, "net_moment_μB_per_formula_unit": 2.0, "magnetisation_T": 0.08, "site_moments_μB": {"U": 1.13, "W": 0.15, "O2": -0.04}, "spin_polarisation_at_fermi_level_percent": 100, "whole_band_gap_of_the_insulating_spin_eV": 3.03, "with_spin_orbit": {"sizes_of_spin_moments_μB": {"U": 1.03}, "net_spin_moment_μB_per_formula_unit": 1.86}, "without_it_on_the_same_k_points": {"sizes_of_spin_moments_μB": {"U": 1.14}, "net_spin_moment_μB_per_formula_unit": 2.0}, "list_of_orders": [{"order": "parallel spins", "energy_meV_per_magnetic_atom": 0}, {"order": "spins opposed in none of the U–U pairs at 7.35 Å and all at 7.55 Å", "energy_meV_per_magnetic_atom": 86}, {"order": "spins opposed in 2/3 of the U–U pairs at 7.35 Å and 2/3 at 7.55 Å", "energy_meV_per_magnetic_atom": 88}, {"order": "no moments", "energy_meV_per_magnetic_atom": 1027}]}, "ground_state": {"method": "r²SCAN+U", "program": "dft", "energy_above_hull_meV_per_atom": 58}, "notes_on_the_results": {"notes": ["By their coarse meshes of k-points, the list's energies can be several meV off.", "This is the lowest state found from nine collinear starts. The list's distances and energies, per U, are from rougher runs with fewer k-points, on the structure relaxed from parallel spins. With the two compared states relaxed and with the full k-points, the best other state (spins opposed in 2/3 of the pairs at 7.35 Å and 2/3 at 7.55 Å) lies 27 meV per U higher.", "The electrons with a U may settle in several states, and this is the lowest that a search found in this cell.", "The ground state's Fermi level lies about 0.6 eV above a gap of about 0.8 eV, with 1 electron between them for every 18 atoms. It is a half-metal, with its gap in the minority spin.", "The crystal comes out as a metal with its U, which suits insulators: a U favours moments, and an order of charges or orbitals that would open a gap can be missed."]}}